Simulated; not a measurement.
{"formula": "Hf2Fe3Zn", "space_group": "P6_3/mmc", "property": "altermagnetism and spin splitting", "method": {"name": "r²SCAN", "program": "dft", "known_error": "Its classing of a given order agreed with a second analysis for all 137 antiferromagnets in our tests, so it is as sure as the calculated order and structure."}, "notes": ["In the calculated order, spins are parallel out to 4.32 Å, and opposed in all of the Fe–Fe pairs at 4.34 Å and in 2/5 at 4.98 Å. The real crystal's pattern can be another.", "The values leave out spin–orbit coupling.", "The remaining notes are on the crystal's structure and ground state.", "r²SCAN puts the magnetic metals Cr, Fe and Co too low in energy beside many of their compounds, so one that has been made can seem unstable, most of all where that element is among its competing phases.", "r²SCAN can give a metal moments that are too large, or that the real one lacks, and can choose the wrong order."], "structure": {"cell": {"a": 4.987, "c": 8.166}, "sites": [["Hf", "4f", "1/3", "2/3", 0.0626], ["Fe", "6h", 0.8292, 0.6584, 0.25], ["Zn", "2a", 0, 0, 0]], "relaxed_in": "r²SCAN", "starting_structure": "a calculated one from the Alexandria database"}, "values": {"is_altermagnet": false, "largest_spin_moment_within_a_sphere_μB": 2.37, "best_other_order_less_best_altermagnet_meV_per_magnetic_atom": -284}, "ground_state": {"method": "r²SCAN", "program": "dft", "energy_above_hull_meV_per_atom": 59, "magnetic_order": "antiferromagnetic"}, "notes_on_the_results": {"notes": ["It isn't an altermagnet, since an inversion takes one spin's atoms to the other's, which makes the two spins' bands the same at every k-point. Of the orders that were searched, the best altermagnet lies 284 meV per Fe higher. That compares the best order of each sort on the structure and k-points of the search's rougher runs, and so leaves out what each gains by relaxing."]}}